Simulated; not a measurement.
{"formula": "Cs2MoI5Br", "space_group": "I4mm", "property": "band gap", "method": {"name": "HSE06, without phonons or spin–orbit coupling", "program": "dft", "known_error": "In our tests HSE06 left no gap in two magnets that are measured to have one of about 1 eV or more."}, "notes": ["The calculation keeps the crystal's symmetry, so it could miss a gap that needs orbitals or charges to order, or atoms to pair.", "Spin–orbit coupling, which is left out, can open a gap in a partly filled 4d or 5d shell.", "An atomic sphere holds only a third to three quarters of a 4d or 5d ion's spin.", "The remaining notes are on the crystal's structure and ground state.", "r²SCAN+U+rVV10 can choose the wrong magnetic order, or give one to a crystal that really has none."], "caution": "The crystal's structure or ground state is in some doubt; see the notes after the results.", "structure": {"cell": {"a": 7.721, "c": 12.119}, "sites": [["Cs", "4b", 0, 0.5, 0], ["Mo", "2a", 0, 0, 0.2467], ["I", "2a", 0, 0, 0.48], ["I", "8c", 0.2572, 0.2572, 0.249], ["Br", "2a", 0, 0, 0.0296]], "relaxed_in": "r²SCAN+U+rVV10 (U = 2.7 eV on Mo)", "starting_structure": "a calculated one from the Alexandria database"}, "values": {"band_gap_eV": 0.0, "sizes_of_the_largest_moments_within_atomic_spheres_μB": {"Mo": 1.76}}, "ground_state": {"method": "r²SCAN+U+rVV10", "program": "dft", "energy_above_hull_meV_per_atom": 51, "band_gap_eV": 0.0, "band_gap_with_spin_orbit_eV": 0.0, "magnetic_order": "antiferromagnetic", "kind_of_order_is_decided_in_this_method": false}, "notes_on_the_results": {"notes": ["The bands touch, cross or nearly do, so any gap is under 0.05 eV.", "The band edges aren't followed once the gap has closed, so how far the bands overlap or have crossed is unknown.", "The remaining notes are on the crystal's structure and ground state.", "The magnetic order is undecided, since the lowest states are too close to rank with confidence.", "The crystal comes out as a metal with its U, which suits insulators: a U favours moments, and an order of charges or orbitals that would open a gap can be missed.", "Spin–orbit coupling takes the ground state's density of states at the Fermi level from 0.37 to 0.60 per eV per atom. So large a change may come from a sharp peak, and is then unreliable."]}, "run_times": {"this_property": ["HSE06 single point with band energies, 9 runs (18 atoms, 18 k-points, spin-polarised): from 1.7 min (bands at 5 k-points) to 3.5 min (bands at 8 k-points) on 32 vCPUs (Intel Xeon), summing to 21 min.", "PBEsol+U single point, 6 runs (18 atoms, 4 k-points, spin-polarised): 10 to 16 s each on 4 vCPUs (Intel Xeon), summing to 72 s.", "PBEsol+U search for the lowest filling of the orbitals (18 atoms, 4 k-points, spin-polarised, light settings): 68 s on 4 vCPUs (Intel Xeon).", "Together these used 11 vCPU-hours."]}}